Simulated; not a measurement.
{"formula": "In6Se7", "space_group": "P2_1/m", "property": "vacancy", "of": {"defect": "Se vacancy", "charge": 0}, "method": {"name": "r²SCAN+rVV10 supercell, relaxed in a fixed cell", "program": "dft", "known_error": "In 25 pure metals the vacancy's energy was 0.3 eV from the measured one on average and up to 1.1 eV off; no alloy or metallic compound was checked, and of magnetic compounds only two oxides, whose O vacancies were 0.3 and 0.9 eV too high."}, "notes": ["An element's sites are numbered in the order in which the structure lists them."], "caution": "The crystal's structure or ground state is in some doubt; see the notes after the results.", "structure": {"cell": {"a": 9.465, "b": 4.065, "c": 17.705, "beta": 100.79}, "sites": [["In", "2e", 0.0172, 0.25, 0.1048], ["In", "2e", 0.0679, 0.25, 0.6253], ["In", "2e", 0.328, 0.25, 0.967], ["In", "2e", 0.4709, 0.25, 0.7725], ["In", "2e", 0.6471, 0.25, 0.4529], ["In", "2e", 0.8187, 0.25, 0.6873], ["Se", "2e", 0.1218, 0.25, 0.8412], ["Se", "2e", 0.1637, 0.25, 0.4938], ["Se", "2e", 0.2429, 0.25, 0.2262], ["Se", "2e", 0.5307, 0.25, 0.0933], ["Se", "2e", 0.5559, 0.25, 0.5926], ["Se", "2e", 0.7539, 0.25, 0.3192], ["Se", "2e", 0.8303, 0.25, 0.9674]], "relaxed_in": "r²SCAN+rVV10", "starting_structure": "a calculated one from the Materials Project"}, "values": {"formation_energy_with_its_atom_put_in_its_element_eV": null, "element_as": null, "change_of_net_moment_muB": null}, "ground_state": {"method": "r²SCAN+rVV10", "program": "dft", "energy_above_hull_meV_per_atom": 16, "magnetic_order": "none"}, "notes_on_the_results": {"notes": ["Its energy isn't settled. Of the 57 atoms over 5.3 Å away, it moves 1 by more than the 0.5 Å that is allowed. The largest such move is In's 0.56 Å, so the supercell may be too small for it, or the crystal unstable. In a supercell of 78 atoms that repeats every 10.3 Å, the calculation gave 2.02 eV for the vacancy on Se4, against trigonal Se (space group P3_121). A lone vacancy's energy in this crystal may be very different, so nothing here counts as a value. A learned potential (PET-OMat) gave DFT its first guess.", "The remaining notes are on the crystal's structure and ground state.", "The ground state's bands, in r²SCAN+rVV10, touch or overlap only slightly, and that functional can close a real gap."]}, "run_times": {"this_property": ["The learned potential PET-OMat, relaxations of a supercell with a vacancy (77 atoms, 7 defect positions): 2.3 min on 16 vCPUs (AMD EPYC).", "r²SCAN+rVV10 relaxation in a fixed cell, 20 runs (6 k-points): from 72 s (77 atoms, 5 steps) to 3.0 min (77 atoms, 10 steps) on 16 vCPUs (AMD EPYC), summing to 45 min.", "r²SCAN+rVV10 single point, 50 runs: from 29 s (26 atoms, 72 k-points) to 4.8 min (77 atoms, 6 k-points, spin-polarised) on 16 vCPUs, summing to 92 min.", "r²SCAN+rVV10 single point (26 atoms, 18 k-points): 27 s on 4 vCPUs (AMD EPYC).", "Together these used 37 vCPU-hours.", "Its runs, timed or not, include those on the perfect crystal, but not any shared ones behind its element's energy."]}}